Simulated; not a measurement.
{"formula": "Y2NiIr", "space_group": "Fm-3m", "property": "Mössbauer parameters", "of": {"nucleus": "193Ir"}, "method": {"name": "r²SCAN", "program": "dft", "known_error": "In our tests its isomer shifts missed 7 measured ones by 0.12 mm/s on average, of a range of 2.5, but none was in an alloy."}, "notes": ["The parameters are for atoms at rest. They are calculated with harder PAW data than usual. Velocities are for the γ ray of 73 keV.", "The isomer shift is against Ir metal, from the density at the nucleus by a straight line that is fitted to the measured shifts of 7 sites. So few sites make the known error itself unsure, and five of them are complex ions, which we calculated in salts of our own choice.", "The values leave out spin–orbit coupling."], "caution": "The crystal's structure or ground state is in some doubt; see the notes after the results.", "values": {"sites": {"Ir": {"isomer_shift_mm_per_s": 2.16, "quadrupole_splitting_mm_per_s": 0}}}, "structure": {"cell": {"a": 6.792}, "sites": [["Y", "8c", 0.25, 0.25, 0.25], ["Ni", "4a", 0, 0, 0], ["Ir", "4b", 0.5, 0.5, 0.5]], "relaxed_in": "r²SCAN", "starting_structure": "a calculated one from the Materials Project"}, "ground_state": {"method": "r²SCAN", "program": "dft", "energy_above_hull_meV_per_atom": 39, "magnetic_order": "none"}, "notes_on_the_results": {"notes": ["By Löwdin's projections, Ir's d orbitals hold 8.15 electrons. These counts move charge from anions to cations, so they compare only between sites with like neighbours, and to about 0.03 electron.", "The remaining notes are on the crystal's structure and ground state.", "Another structure of this formula, one from OQMD in space group P2_1/m, lies 33 meV per atom below the crystal."]}, "run_times": {"this_property": ["r²SCAN single point with electric field gradients, 2 runs (4 atoms, 800 eV cutoff): 31 s (17×17×17 k-mesh) and 66 s (23×23×23 k-mesh) on 4 vCPUs (Intel Xeon).", "r²SCAN single point (4 atoms, 14×14×14 k-mesh): 12 s on 4 vCPUs (Intel Xeon).", "Together these used 7.3 vCPU-minutes."]}}